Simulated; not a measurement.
{"formula": "KIrTeO6", "space_group": "Imma", "property": "magnetic ordering temperature, exchange couplings and magnons", "method": {"name": "r²SCAN linear response, with a classical Monte Carlo", "program": "The DFT code and UppASD 6.0.2"}, "notes": ["These values belong to the calculated collinear order, which may well not be the real one, and another order would have others.", "The spins are turned slightly, with all the electrons free to relax, and the energy is mapped on E = −Σ J e·e over pairs of unit vectors, so a positive J favours parallel spins.", "The magnons are from linear spin-wave theory without anisotropy.", "The Curie–Weiss temperature is much rougher than an ordering temperature, and can have the wrong sign where couplings compete.", "A coupling's neighbours are the number of such pairs that an atom of its first site has, on average.", "With the same couplings, quantum spins S would have mean-field and Curie–Weiss temperatures (S + 1)/S times as large as these classical ones.", "The values leave out spin–orbit coupling.", "The remaining notes are on the crystal's structure and ground state.", "The magnetic orders were compared without spin–orbit coupling, which is strong on Ir, and can change which is lowest.", "r²SCAN can choose the wrong magnetic order, or give one to a crystal that really has none."], "caution": "Some of these results are doubtful; see the notes after them.", "structure": {"cell": {"a": 7.024, "b": 7.219, "c": 10.05}, "sites": [["K", "4e", 0, 0.25, 0.6255], ["Ir", "4c", 0.25, 0.25, 0.25], ["Te", "4a", 0, 0, 0], ["O", "4e", 0, 0.25, 0.3217], ["O", "4e", 0, 0.25, 0.9291], ["O", "16j", 0.2009, 0.0462, 0.1249]], "relaxed_in": "r²SCAN", "starting_structure": "a calculated one from the Alexandria database"}, "values": {"neel_temperature_K": 41, "mean_field_temperature_K": 91, "curie_weiss_temperature_K": -77, "model_keeps_the_order": true, "magnon_bandwidth_meV": 45, "fastest_magnon_speed_km_per_s": 26, "slowest_magnon_speed_km_per_s": 3.3, "mean_spins_with_what_they_induce_μB": {"Ir": 1.64}, "chief_couplings": [{"pair": "Ir–Ir", "distance_Å": 3.51, "neighbours": 2, "spins": "opposed", "J_meV": -5.87}, {"pair": "Ir–Ir", "distance_Å": 6.19, "neighbours": 4, "spins": "parallel", "J_meV": -1.51}, {"pair": "Ir–Ir", "distance_Å": 7.02, "neighbours": 2, "spins": "parallel", "J_meV": 3.92}, {"pair": "Ir–Ir", "distance_Å": 7.11, "neighbours": 4, "spins": "opposed", "J_meV": -1.65}, {"pair": "Ir–Ir", "distance_Å": 7.11, "neighbours": 4, "spins": "opposed", "J_meV": -0.21}, {"pair": "Ir–Ir", "distance_Å": 10.54, "neighbours": 2, "spins": "opposed", "J_meV": -2.54}]}, "ground_state": {"method": "r²SCAN", "program": "dft", "energy_above_hull_meV_per_atom": 6, "magnetic_order": "antiferromagnetic"}, "notes_on_the_results": {"notes": ["With all its spins parallel, the crystal lies 54 meV per spin above this order in r²SCAN, which is far more than in the model. So its spins don't follow the model, and none of these values can be relied on.", "In this calculation it is an insulator, with a gap of 0.30 eV. That is judged on a k-mesh, between whose points so narrow a gap may close.", "All of one atom's couplings add up to: Ir +23.5 meV. In such a sum each counts as positive where it favours this order. The model fades them out between 7 and 14 Å, and each sum is of the faded ones, though the chief couplings are given whole. In the model, parallel spins lie 22 meV per spin above this order, with the structure held.", "In the model this order is stable against every small turn, so no spiral, canting or other order lies lower.", "In one direction its order has next to no stiffness, since its layers or chains are hardly coupled or since couplings cancel, and a lone layer or chain of such spins never quite orders. So the Monte Carlo's figure is only an estimate: the temperature at which the order spreads across the finite sample that was simulated, or across one of its layers. Whether and where the real crystal orders would depend on its anisotropy and on quantum fluctuations, which are left out.", "The response is on a k-mesh of 64 points, with a smearing of 0.05 eV.", "Moments on 4d and 5d elements, here Ir, often shrink when they're turned far, which this model leaves out.", "The remaining notes are on the crystal's structure and ground state.", "The gap with spin–orbit coupling isn't given, since it didn't pass our checks.", "Without a U, the gap in r²SCAN of a compound with moments on an open d shell can be several times too narrow.", "By the formula's charges, its Ir has four 5d electrons, and in an octahedron spin–orbit coupling usually leaves such an ion with no moment (J = 0). So the real crystal may well have no moments on Ir, and no order of them. In our tests K₂OsBr₆ and Ba₂YIrO₆ kept their moments even with the coupling, though both are really non-magnetic (Warzanowski et al., doi:10.1103/PhysRevB.108.125120, 2023; and Hammerath et al., arXiv:1707.06027, 2017)."]}, "run_times": {"this_property": ["r²SCAN single point (36 atoms, 36 k-points, spin-polarised, light settings): 15 s on 16 vCPUs (Intel Xeon).", "r²SCAN single point with exchange couplings (36 atoms, 64 k-points, spin-polarised): 7.3 min on 16 vCPUs (Intel Xeon).", "UppASD, classical Heisenberg Monte Carlo temperature scan with the model's ground state and spin waves (4 spins and 180 couplings per cell, supercells of some thousands of spins): 81 s on 2 vCPUs (AMD EPYC).", "Together these used 2.1 vCPU-hours."]}}